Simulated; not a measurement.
{"formula": "BeSe", "space_group": "P4/nmm", "property": "band gap", "method": {"name": "HSE06, without phonons or spin–orbit coupling, but for the values that name the coupling", "program": "dft", "known_error": "In our tests on 150 semiconductors to which it gave 1 to 4 eV, HSE06 missed the measured gap by 0.3 eV on average, and was up to about 1 eV too narrow in ionic ones."}, "notes": ["The change that spin–orbit coupling makes to the gap is from HSE06 made self-consistent with it.", "In our tests on 16 gaps under 4 eV, HSE06 with the coupling was 0.2 eV narrower than measured on average, and it can be 1 eV narrower in an ionic crystal."], "values": {"band_gap_eV": 3.5, "gap_type": "direct", "valence_top_at": "Γ", "conduction_bottom_at": "Γ", "least_direct_gap_eV": 3.5, "band_gap_with_spin_orbit_eV": 3.34, "least_direct_gap_with_spin_orbit_eV": 3.34}, "measured": ["Measured on BeSe (F-43m): band gap 4.2 eV.", "Measured on BeSe (F-43m): band gap 4.0 eV.", "Measured on BeSe (zincblende, F-43m): smallest direct gap 5.5 eV (direct gap at zone centre)."], "structure": {"origin_choice": 2, "cell": {"a": 3.632, "c": 5.658}, "sites": [["Be", "2a", 0.75, 0.25, 0], ["Se", "2c", 0.25, 0.25, 0.2362]], "relaxed_in": "r²SCAN+rVV10", "starting_structure": "a calculated one from the Alexandria database"}, "ground_state": {"method": "r²SCAN+rVV10", "program": "dft", "energy_above_hull_meV_per_atom": 149, "band_gap_eV": 3.15, "magnetic_order": "none"}, "notes_on_the_results": {"notes": ["The remaining notes are on the crystal's structure and ground state.", "The crystal lies 149 meV per atom above another structure of this formula, one from the Materials Project in space group F-43m."]}, "run_times": {"this_property": ["HSE06 single point with band energies (4 atoms, 64 k-points, bands at 1 k-point): 6 s on 16 vCPUs (AMD EPYC).", "r²SCAN+SOC single point with band energies (4 atoms, 72 k-points, with a search for the band edges over many further k-points): 7 s on 4 vCPUs (AMD EPYC).", "HSE06+SOC single point (4 atoms, 64 k-points): 13 s on 16 vCPUs (AMD EPYC).", "r²SCAN single point, 2 runs (4 atoms): 5 s (128 k-points) and 5 s (500 k-points) on 4 vCPUs (AMD EPYC).", "r²SCAN single point with band energies, 2 runs (4 atoms, 128 k-points): 4 s (bands at 3 k-points) and 6 s (bands at 88 k-points) on 4 vCPUs (AMD EPYC).", "Together these used 6.9 vCPU-minutes."]}}